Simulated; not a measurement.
{"formula": "Cr2N", "space_group": "P2/c", "property": "magnetic moments under pressure", "method": {"name": "r²SCAN, from cells of slightly less and more volume with the shape and atoms relaxed, at 0 K", "program": "dft", "known_error": "In our tests of r²SCAN on three strongly magnetic metals, the net moment's fall with pressure was within 12% of the measured one in two of them, but three times too small in YFe₂, and in 29 crystals whose d ln m/d ln V was 1 or more, another meta-GGA found no magnetic order in half, and typically differed by a factor of two in the rest."}, "notes": ["r²SCAN can give V, Cr or Mn moments that are too large, or that the real metal lacks, and may then make it far too soft. In one test, on ten metals in which a third or more of the atoms were of those elements and had at least 1 μB, three bulk moduli were 24 to 43% below the measured ones, and the rest within 18%.", "The remaining notes are on the crystal's structure and ground state.", "A non-collinear magnetic order, of which none was calculated, may be lower.", "r²SCAN can give a metal moments that are too large, or that the real one lacks, and can choose the wrong order.", "r²SCAN puts the magnetic metals Cr, Fe and Co too low in energy beside many of their compounds, so this crystal's energy above the hull may be too high."], "caution": "The crystal's structure or ground state is in some doubt; see the notes after the results.", "values": {"log_moment_slope_with_log_volume": 1.15, "hydrostatic_bulk_modulus_GPa": 149}, "measured": ["Measured on Cr2N (P-31m): bulk modulus 275 GPa.", "Measured on Cr2N (P-31m): bulk modulus 275 GPa (powder, synchrotron X-ray diffraction in a diamond anvil cell)."], "structure": {"cell": {"a": 4.591, "b": 2.857, "c": 4.899, "beta": 90.82}, "sites": [["Cr", "4g", 0.2554, 0.2347, 0.0804], ["N", "2e", 0, 0.7428, 0.25]], "relaxed_in": "r²SCAN", "starting_structure": "a calculated one from the Alexandria database"}, "ground_state": {"method": "r²SCAN", "program": "dft", "energy_above_hull_meV_per_atom": 127, "magnetic_order": "antiferromagnetic"}, "notes_on_the_results": {"notes": ["With 2% less and more volume (steps of 0.02 in ln V), and the shape and atoms relaxed, in the same magnetic order, the pressure changes by +3.13 and −2.85 GPa, which is a bulk modulus of 149 GPa. Each 1% of volume changes a by 0.31%, b by 0.39% and c by 0.30%, and the angles too.", "The integral of the spin density's size, which is 1.91 μB per atom, changes by −2.34% when squeezed and by +2.25% when stretched, so d ln m/d ln V is 1.15.", "The remaining notes are on the crystal's structure and ground state.", "The crystal's relaxation began in space group R-3m with 3 atoms in the primitive cell, and didn't keep that symmetry.", "The ground state's bands, in r²SCAN, touch or overlap only slightly, and that functional can close a real gap."]}, "run_times": {"this_property": ["r²SCAN relaxation in a fixed cell, 7 runs (12 atoms, 660 k-points, spin-polarised): from 26 s (1 step) to 87 s (6 steps) on 16 vCPUs (AMD EPYC), summing to 7.2 min."]}}